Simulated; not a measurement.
{"formula": "C6H16Cu2F4N2O6P2", "space_group": "P2_1/c", "property": "electric field gradients and quadrupole couplings", "method": {"name": "r²SCAN+rVV10", "program": "dft", "known_error": "In our tests on 74 crystals, none a known magnet or with a U, 83 quadrupole couplings lay typically 10% from the measured ones, but small ones can be far off, and in four salts with nearly degenerate d orbitals Fe's Mössbauer splittings were mostly 1.6 to 3 times too large."}, "notes": ["The gradients are for atoms at rest. Vzz is the tensor's principal value of largest size. A coupling is the size of eQVzz/h, for the isotope's tabulated quadrupole moment Q (Stone, IAEA, INDC(NDS)-0833, 2021). A site's number counts its element's sites in the structure's order.", "The gradients are those of the magnetic state, whose order, uneven filling of the orbitals or slight distortion can give a site a gradient or an asymmetry that the structure's symmetry forbids. Where it makes a site's atoms differ, the largest is given. An NQR line leaves out the hyperfine field of that order, which would split it.", "Our tests had no ²H, and no ¹⁴N in a molecule. Where water or a CH₃, NH₃ or NH₄ group turns, a measured coupling is an average, and can be far smaller.", "The remaining notes are on the crystal's structure and ground state.", "r²SCAN binds monovalent Cu in oxides too weakly against divalent Cu and the metal, by about 0.1 eV for each Cu atom in our test against measurement. So it makes Cu₂O unstable against CuO and Cu, though the real one is stable.", "Without a U, the gap in r²SCAN+rVV10 of a compound with moments on an open d shell can be several times too narrow.", "r²SCAN+rVV10 can choose the wrong magnetic order, or give one to a crystal that really has none."], "caution": "The crystal's structure or ground state is in some doubt; see the notes after the results.", "structure": {"cell": {"a": 10.917, "b": 10.616, "c": 6.075, "beta": 101.16}, "sites": [["N", "4e", 0.236, 0.0299, 0.4062], ["H", "4e", 0.1813, 0.5353, 0.8053], ["H", "4e", 0.1953, 0.0473, 0.5428], ["H", "4e", 0.2308, 0.113, 0.313], ["H", "4e", 0.3605, 0.5982, 0.0864], ["H", "4e", 0.3729, 0.6217, 0.687], ["H", "4e", 0.3931, 0.1092, 0.7721], ["H", "4e", 0.4223, 0.0357, 0.1773], ["H", "4e", 0.4359, 0.1749, 0.5326], ["Cu", "4e", 0.0738, 0.1883, 0.8249], ["C", "4e", 0.366, 0.5137, 0.9851], ["C", "4e", 0.426, 0.5471, 0.7867], ["C", "4e", 0.439, 0.088, 0.6317], ["P", "4e", 0.1036, 0.6011, 0.3592], ["O", "4e", 0.0038, 0.6466, 0.1679], ["O", "4e", 0.0717, 0.6123, 0.5908], ["O", "4e", 0.1577, 0.0267, 0.8194], ["F", "4e", 0.1914, 0.2424, 0.1638], ["F", "4e", 0.2191, 0.6922, 0.3661]], "relaxed_in": "r²SCAN+rVV10", "starting_structure": "a measured one from the Crystallography Open Database"}, "values": {"sites": {"N": {"Vzz_1e21_V_per_m2": 2.48, "asymmetry": 0.13, "isotope": "14N", "quadrupole_coupling_size_MHz": 1.23, "highest_NQR_line_MHz": 0.96}, "H1": {"Vzz_1e21_V_per_m2": 2.63, "asymmetry": 0.03, "isotope": "2H", "quadrupole_coupling_size_MHz": 0.181, "highest_NQR_line_MHz": 0.137}, "H2": {"Vzz_1e21_V_per_m2": 2.72, "asymmetry": 0.03, "isotope": "2H", "quadrupole_coupling_size_MHz": 0.188, "highest_NQR_line_MHz": 0.143}, "H3": {"Vzz_1e21_V_per_m2": 2.35, "asymmetry": 0.04, "isotope": "2H", "quadrupole_coupling_size_MHz": 0.163, "highest_NQR_line_MHz": 0.124}, "H4": {"Vzz_1e21_V_per_m2": 2.61, "asymmetry": 0.06, "isotope": "2H", "quadrupole_coupling_size_MHz": 0.18, "highest_NQR_line_MHz": 0.138}, "H5": {"Vzz_1e21_V_per_m2": 2.71, "asymmetry": 0.03, "isotope": "2H", "quadrupole_coupling_size_MHz": 0.188, "highest_NQR_line_MHz": 0.142}, "H6": {"Vzz_1e21_V_per_m2": 2.72, "asymmetry": 0.03, "isotope": "2H", "quadrupole_coupling_size_MHz": 0.188, "highest_NQR_line_MHz": 0.142}, "H7": {"Vzz_1e21_V_per_m2": 2.68, "asymmetry": 0.03, "isotope": "2H", "quadrupole_coupling_size_MHz": 0.185, "highest_NQR_line_MHz": 0.14}, "H8": {"Vzz_1e21_V_per_m2": 2.68, "asymmetry": 0.03, "isotope": "2H", "quadrupole_coupling_size_MHz": 0.185, "highest_NQR_line_MHz": 0.14}, "Cu": {"Vzz_1e21_V_per_m2": -15.2, "asymmetry": 0.01, "Vzz_axis": "at 84° to its shortest bond (to F)", "isotope": "63Cu", "quadrupole_coupling_size_MHz": 80.8, "highest_NQR_line_MHz": 40.4}, "C1": {"Vzz_1e21_V_per_m2": 3.2, "asymmetry": 0.06}, "C2": {"Vzz_1e21_V_per_m2": -0.62, "asymmetry": 0.54}, "C3": {"Vzz_1e21_V_per_m2": -0.71, "asymmetry": 0.53}, "P": {"Vzz_1e21_V_per_m2": 7.2, "asymmetry": 0.13}, "O1": {"Vzz_1e21_V_per_m2": 8.57, "asymmetry": 0.64, "isotope": "17O", "quadrupole_coupling_size_MHz": 5.31, "highest_NQR_line_MHz": 1.49}, "O2": {"Vzz_1e21_V_per_m2": 9.4, "asymmetry": 0.63, "isotope": "17O", "quadrupole_coupling_size_MHz": 5.82, "highest_NQR_line_MHz": 1.64}, "O3": {"Vzz_1e21_V_per_m2": 8.94, "asymmetry": 0.38, "isotope": "17O", "quadrupole_coupling_size_MHz": 5.53, "highest_NQR_line_MHz": 1.62}, "F1": {"Vzz_1e21_V_per_m2": 7.45, "asymmetry": 0.54}, "F2": {"Vzz_1e21_V_per_m2": 16.8, "asymmetry": 0.03}}}, "ground_state": {"method": "r²SCAN+rVV10", "program": "dft", "energy_above_hull_meV_per_atom": 73, "magnetic_order": "ferromagnetic", "kind_of_order_is_decided_in_this_method": false}, "notes_on_the_results": {"notes": ["Among the atoms of Cu, Vzz lies along 2 different directions.", "By Löwdin's projections, Cu's d orbitals hold 9.23 electrons, and dxy + dx²−y² − (dxz + dyz)/2 − dz² is −0.67, with z along the axis of Vzz. These counts move charge from anions to cations, so they compare only between sites with like neighbours, and to about 0.03 electron. A positive imbalance makes Vzz more positive, but uneven p orbitals, which aren't counted, often outweigh it.", "The remaining notes are on the crystal's structure and ground state.", "The magnetic order is undecided, since the lowest states are too close to rank with confidence."]}, "run_times": {"this_property": ["r²SCAN+rVV10 single point with electric field gradients (76 atoms, 72 k-points, spin-polarised): 79 s on 16 vCPUs (AMD EPYC).", "r²SCAN+rVV10 single point (76 atoms, 72 k-points, spin-polarised): 2.3 min on 16 vCPUs (AMD EPYC).", "Together these used 58 vCPU-minutes."]}}